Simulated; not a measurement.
{"formula": "Na2PuSnSe4", "space_group": "P2/m", "property": "altermagnetism and spin splitting", "method": {"name": "r²SCAN+rVV10", "program": "dft", "known_error": "Its classing of a given order agreed with a second analysis for all 137 antiferromagnets in our tests, so it is as sure as the calculated order and structure."}, "notes": ["These values belong to the calculated collinear order, which may well not be the real one, and another order would have others.", "The values leave out spin–orbit coupling.", "The remaining notes are on the crystal's structure and ground state.", "A partly filled 5f shell has several states in r²SCAN, and a calculation can end in one that is up to 0.1 eV per atom above the lowest, with another gap and another ranking of the magnetic orders.", "The moments on plutonium are the spins alone, without the orbital moment, which opposes the spin and is usually as large or larger. The real moments on plutonium, and their order, may be quite different, or they may vanish. With five 5f electrons plutonium's real moment is about 1 μB at most, and with six it is zero, so a larger spin here doesn't mean a larger real moment.", "r²SCAN puts the filled 5f levels of plutonium too high and the empty ones too low, which can close a gap.", "r²SCAN+rVV10 can give a metal moments that are too large, or that the real one lacks, and can choose the wrong order."], "caution": "The crystal's structure or ground state is in some doubt; see the notes after the results.", "structure": {"cell": {"a": 7.228, "b": 4.161, "c": 7.241, "beta": 109.22}, "sites": [["Na", "1a", 0, 0, 0], ["Na", "1f", 0, 0.5, 0.5], ["Pu", "1e", 0.5, 0.5, 0], ["Sn", "1g", 0.5, 0, 0.5], ["Se", "2m", 0.2654, 0, 0.7509], ["Se", "2n", 0.2672, 0.5, 0.2569]], "relaxed_in": "r²SCAN+rVV10", "starting_structure": "a calculated one from the Alexandria database"}, "values": {"is_altermagnet": false, "largest_spin_moment_within_a_sphere_μB": 4.75}, "ground_state": {"method": "r²SCAN+rVV10", "program": "dft", "energy_above_hull_meV_per_atom": 26, "magnetic_order": "antiferromagnetic"}, "notes_on_the_results": {"notes": ["In the calculated order, spins are opposed in all of the Pu–Pu pairs at 4.16 Å. The real crystal's pattern can be another.", "It isn't an altermagnet, since a translation takes one spin's atoms to the other's, which makes the two spins' bands the same at every k-point. None of the orders that were searched is one.", "The remaining notes are on the crystal's structure and ground state.", "Spin–orbit coupling takes the ground state's density of states at the Fermi level from 0.29 to 0.65 per eV per atom. So large a change may come from a sharp peak, and is then unreliable."]}}